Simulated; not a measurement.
{"material": "amorphous SiO₂/largely crystalline HfO₂ with an oxide layer of 75% Ga and 25% Eu", "family": "dipole layers between amorphous silica and largely crystalline hafnia", "design": {"dopant": "Eu", "codopant": "Ga", "share": 75}, "added_cations_1e14_per_cm2": {"Eu": 1.81, "Ga": 5.44}, "method": "Learned potentials made this structure. NEP89 quenched the two films, and PET-MAD relaxed them, and then, with every mass set to 25 u, melted the middle of the stack at 5000 K, held it at 3200 K for 4.5 ps, cooled it to 1400 K in 9 ps and then to 100 K, and relaxed it. r²SCAN in VASP at 420 eV (PAW, Γ point, dipole correction) then relaxed it for up to 12 steps, towards 0.12 eV/Å. Atoms tagged 0 stayed where the potentials put them, and those tagged 2 moved as one body. A threshold shift is the vacuum step of a blank, which is the same stack with a layer of HfO₂, less this stack's. The learned potential is poor for open 4f shells, so it melted Y in place of Eu, and only the DFT relaxation tells the two apart. There Eu is trivalent, with its 4f electrons held in the core, so their levels are left out of the gap. Our DFT code has no PAW file of Eu, Gd or Yb with 4f in the core, so VASP calculated these cells. The undoped ones are our DFT code's.", "check_against_measurements": "This method missed its check: for six elements, differences between mean shifts were 0.32 V off, where 0.25 was allowed and predicting no change gives 0.44. That supports a large change's direction, and not its size. The other quantities are unchecked. No measured shift was compared for Eu. No measured shift was compared for Ga.", "limits": "There is no silicon channel, gate metal or fixed charge, and the layer was put at the interface by hand. The potentials have no explicit long-range electrostatics. PET-MAD's energies favour large dipoles more than r²SCAN's do, so it probably exaggerates differences between layers. The slab's free faces can set its gap. The melt's height is fixed by an assumed volume for each oxide, which the added thickness mostly repeats.", "note": "This is one small glass. Its step scatters from glass to glass by 0.6 to 1.2 V, depending on the layer, so only the mean of many is a prediction. A state's shares are of its weight inside VASP's PAW spheres, and another division would give other shares.", "zero_of_the_shifts": "The blank only adds HfO₂ to HfO₂, which should shift nothing, yet its vacuum step lies 0.26 ± 0.05 V from that of the stack with no layer, for an unknown cause. So the zero of these shifts is unsure by about that much, and those from the blank were mostly more negative than the measured ones. This layer's mean shift is negative from the blank and positive from the stack with no layer, so the calculation doesn't show which way it moves a threshold.", "threshold_shift_of_all_cells_V": {"mean": -0.096, "standard_error": 0.076, "cells": 128, "mean_from_the_stack_with_no_layer": 0.169}, "r2SCAN": {"vacuum_step_hafnia_less_silica_eV": -0.776, "slab_gap_eV": 3.717, "highest_filled_state_shares": {"O": 0.95, "Si": 0.0, "Hf": 0.05, "Eu": 0.0, "Ga": 0.0}, "lowest_empty_state_shares": {"O": 0.4, "Si": 0.02, "Hf": 0.14, "Eu": 0.11, "Ga": 0.31}, "threshold_shift_V": -0.231, "largest_force_left_eV_per_angstrom": 0.232, "dopants": {"Eu": {"effective_coordination_number": 4.61, "oxygen_bond_angstrom": 2.244, "share_of_its_oxygens_on_Si": 0.5, "share_of_its_oxygens_on_Hf": 0.4}, "Ga": {"effective_coordination_number": 3.72, "oxygen_bond_angstrom": 1.838, "share_of_its_oxygens_on_Si": 0.39, "share_of_its_oxygens_on_Hf": 0.5}}, "Si_O_Si_bridges": 41, "oxygens_on_one_Si": 13, "O_O_bonds": 0}, "structure_from_the_learned_potentials": {"cell_angstrom": [10.5, 10.5, 29.0], "elements": "O Si O Si O O O O O O Si O Si O O O O Si O Si O O O Si O O Si O O O O Si Si Si O O Si O Si O O O O O O O Si Si Si O Si O Si Si O Si O O O O Si O Si Si O O O O O O Si O O Hf O O Hf Hf Hf Hf O Hf O O Hf O Hf Hf Hf Hf O Hf O O O Hf O O Hf Hf O O O O O O O O O O O Hf Hf O O O O O Hf O Hf Hf O Hf Hf O O O Hf O O O O O O O Hf O O O O O O O O O O O O Eu O O Ga O O Ga Ga Ga Eu O Ga O Ga O", "tags": "01110011101001001010010001100110000011100011000111010000011110111111101121121222211212222111122112211222212212121121222121121112222112111112121111111111111111111111", "positions_angstrom": [[3.092, 1.121, 7.71], [9.705, 9.303, 11.289], [5.107, 6.237, 10.191], [7.139, 8.207, 11.202], [2.183, 6.984, 5.919], [3.866, 6.94, 7.959], [1.784, 2.24, 9.75], [10.097, 8.258, 10.081], [2.059, 1.814, 12.504], [9.058, 6.115, 8.628], [3.202, 9.765, 10.721], [5.565, 9.463, 7.551], [1.804, 0.98, 8.675], [0.071, 5.714, 10.659], [3.583, 2.873, 5.896], [0.832, 9.074, 6.557], [8.311, 2.666, 10.82], [8.568, 6.41, 7.117], [1.996, 10.231, 9.73], [7.041, 9.083, 8.113], [3.903, 4.361, 8.193], [0.373, 9.525, 12.362], [1.005, 6.893, 8.23], [4.42, 4.039, 6.679], [9.868, 6.897, 6.228], [3.905, 6.652, 12.72], [5.29, 1.482, 10.694], [9.535, 0.22, 5.549], [8.294, 2.97, 8.178], [8.787, 1.394, 13.129], [4.519, 0.115, 10.328], [8.001, 0.454, 6.082], [0.483, 0.132, 6.284], [3.167, 1.306, 6.105], [6.786, 10.088, 5.344], [8.024, 4.979, 6.495], [0.511, 5.04, 12.09], [7.495, 6.633, 11.046], [6.452, 5.434, 10.923], [7.524, 7.674, 7.359], [7.779, 2.079, 5.903], [0.487, 0.898, 7.73], [7.059, 8.884, 9.706], [9.899, 4.17, 12.851], [7.997, 10.326, 7.611], [5.934, 3.531, 6.885], [3.774, 6.914, 6.315], [7.435, 3.034, 9.535], [2.433, 2.721, 11.164], [3.063, 9.912, 12.368], [7.532, 3.424, 6.827], [5.17, 4.884, 16.578], [3.947, 5.738, 9.066], [5.308, 9.598, 5.954], [4.627, 8.132, 5.603], [0.841, 7.464, 6.706], [4.285, 0.281, 5.537], [6.127, 2.056, 9.44], [5.816, 8.47, 12.03], [9.108, 0.242, 10.759], [8.195, 1.273, 11.652], [4.343, 5.45, 5.851], [10.339, 6.747, 9.445], [3.702, 6.814, 11.202], [6.847, 4.524, 9.665], [0.987, 6.277, 13.028], [1.814, 4.099, 11.688], [2.835, 5.804, 10.224], [8.396, 8.746, 12.065], [1.712, 0.873, 5.472], [7.971, 6.652, 15.885], [5.964, 4.748, 12.235], [3.692, 3.092, 21.649], [9.047, 6.622, 19.487], [10.154, 2.608, 15.496], [8.892, 8.338, 23.604], [0.799, 1.164, 16.725], [10.189, 3.087, 23.232], [2.278, 8.339, 22.131], [4.941, 3.087, 23.234], [6.412, 10.087, 21.842], [10.085, 4.171, 16.805], [3.275, 6.504, 15.236], [8.941, 6.586, 21.646], [6.381, 8.25, 18.434], [8.892, 1.34, 23.604], [10.189, 6.586, 23.232], [10.19, 10.086, 23.233], [7.526, 1.337, 22.128], [6.381, 4.784, 18.16], [5.312, 3.39, 19.021], [3.419, 2.913, 19.444], [4.77, 1.366, 13.901], [8.941, 10.086, 21.647], [3.643, 8.34, 23.607], [6.38, 1.422, 18.344], [8.996, 7.824, 15.612], [3.642, 4.844, 23.608], [2.276, 4.84, 22.132], [3.11, 8.279, 16.592], [10.388, 2.408, 18.122], [0.833, 4.838, 23.654], [3.642, 1.34, 23.607], [8.892, 4.839, 23.605], [1.164, 6.589, 21.843], [6.656, 6.775, 15.014], [8.943, 3.088, 21.646], [6.086, 8.336, 23.652], [7.722, 1.592, 19.927], [6.414, 3.087, 21.843], [5.78, 1.748, 16.527], [4.94, 10.086, 23.233], [3.141, 4.755, 16.496], [8.692, 5.195, 15.913], [6.085, 1.337, 23.655], [5.423, 6.359, 19.114], [1.163, 3.088, 21.845], [1.164, 10.089, 21.844], [7.527, 4.837, 22.129], [7.536, 6.715, 17.583], [2.276, 1.339, 22.132], [3.511, 6.655, 19.546], [2.421, 8.313, 20.045], [7.526, 8.338, 22.129], [3.12, 10.133, 19.374], [2.731, 4.809, 19.965], [2.844, 6.459, 17.693], [3.692, 10.089, 21.648], [4.94, 6.587, 23.232], [6.413, 6.587, 21.842], [3.692, 6.59, 21.648], [7.746, 4.876, 19.95], [10.132, 7.764, 18.394], [0.834, 8.338, 23.656], [7.242, 3.438, 14.37], [2.214, 1.352, 20.0], [8.975, 3.108, 19.494], [6.862, 10.034, 17.951], [2.633, 3.116, 17.581], [0.834, 1.337, 23.656], [3.55, 3.776, 14.698], [6.085, 4.836, 23.654], [2.215, 10.158, 17.551], [7.583, 8.055, 19.96], [10.035, 10.321, 16.663], [4.09, 2.562, 11.096], [7.771, 3.26, 17.865], [1.256, 8.118, 15.712], [9.96, 4.924, 18.731], [5.188, 5.506, 14.123], [3.378, 8.205, 10.495], [4.596, 0.98, 19.165], [6.047, 2.266, 14.889], [1.885, 0.857, 14.843], [4.345, 8.619, 18.389], [9.024, 3.022, 13.963], [10.209, 8.522, 16.739], [1.478, 0.133, 13.151], [4.976, 9.666, 13.537], [1.105, 5.104, 15.943], [3.097, 2.138, 14.116], [6.514, 1.017, 11.742], [1.466, 6.528, 14.712], [4.42, 9.013, 15.434]]}, "structure_after_r2SCAN": {"cell_angstrom": [10.5, 10.5, 29.0], "elements": "O Si O Si O O O O O O Si O Si O O O O Si O Si O O O Si O O Si O O O O Si Si Si O O Si O Si O O O O O O O Si Si Si O Si O Si Si O Si O O O O Si O Si Si O O O O O O Si O O Hf O O Hf Hf Hf Hf O Hf O O Hf O Hf Hf Hf Hf O Hf O O O Hf O O Hf Hf O O O O O O O O O O O Hf Hf O O O O O Hf O Hf Hf O Hf Hf O O O Hf O O O O O O O Hf O O O O O O O O O O O O Eu O O Ga O O Ga Ga Ga Eu O Ga O Ga O", "tags": "01110011101001001010010001100110000011100011000111010000011110111111101121121222211212222111122112211222212212121121222121121112222112111112121111111111111111111111", "positions_angstrom": [[3.092, 1.121, 7.71], [9.697, 9.245, 11.274], [5.138, 6.241, 10.158], [7.151, 8.161, 11.163], [2.183, 6.984, 5.919], [3.866, 6.94, 7.959], [1.803, 2.248, 9.73], [10.095, 8.183, 10.096], [2.047, 1.718, 12.451], [9.058, 6.115, 8.628], [3.205, 9.751, 10.706], [5.565, 9.463, 7.551], [1.804, 0.98, 8.675], [0.112, 5.612, 10.593], [3.583, 2.873, 5.896], [0.832, 9.074, 6.557], [8.331, 2.619, 10.803], [8.568, 6.41, 7.117], [1.99, 10.236, 9.734], [7.041, 9.083, 8.113], [3.903, 4.361, 8.193], [0.36, 9.426, 12.35], [1.005, 6.893, 8.23], [4.42, 4.039, 6.679], [9.868, 6.897, 6.228], [3.881, 6.75, 12.718], [5.315, 1.441, 10.707], [9.535, 0.22, 5.549], [8.294, 2.97, 8.178], [8.855, 1.272, 13.073], [4.523, 0.094, 10.324], [8.001, 0.454, 6.082], [0.483, 0.132, 6.284], [3.167, 1.306, 6.105], [6.786, 10.088, 5.344], [8.024, 4.979, 6.495], [0.539, 4.962, 12.033], [7.535, 6.592, 11.019], [6.47, 5.413, 10.879], [7.524, 7.674, 7.359], [7.779, 2.079, 5.903], [0.487, 0.898, 7.73], [7.086, 8.87, 9.692], [9.948, 4.051, 12.769], [7.997, 10.326, 7.611], [5.934, 3.531, 6.885], [3.774, 6.914, 6.315], [7.441, 3.004, 9.534], [2.458, 2.673, 11.159], [3.06, 9.824, 12.356], [7.532, 3.424, 6.827], [5.056, 4.733, 16.485], [3.947, 5.738, 9.066], [5.308, 9.598, 5.954], [4.627, 8.132, 5.603], [0.841, 7.464, 6.706], [4.285, 0.281, 5.537], [6.134, 2.028, 9.442], [5.776, 8.352, 11.915], [9.146, 0.182, 10.696], [8.233, 1.203, 11.602], [4.343, 5.45, 5.851], [10.355, 6.698, 9.438], [3.759, 6.856, 11.178], [6.862, 4.499, 9.629], [0.937, 6.221, 12.971], [1.882, 4.06, 11.696], [2.864, 5.816, 10.246], [8.366, 8.738, 12.054], [1.712, 0.873, 5.472], [7.918, 6.576, 15.776], [5.934, 4.702, 12.159], [3.578, 2.906, 21.487], [8.921, 6.471, 19.342], [10.159, 2.485, 15.434], [8.778, 8.153, 23.441], [0.819, 1.092, 16.701], [10.075, 2.902, 23.07], [2.164, 8.154, 21.969], [4.827, 2.902, 23.071], [6.299, 9.902, 21.679], [9.945, 4.036, 16.71], [3.154, 6.337, 15.18], [8.828, 6.401, 21.484], [6.274, 8.041, 18.265], [8.778, 1.155, 23.441], [10.075, 6.401, 23.069], [10.076, 9.901, 23.07], [7.412, 1.152, 21.966], [6.292, 4.597, 18.034], [5.232, 3.178, 18.843], [3.348, 2.718, 19.31], [4.776, 1.216, 13.812], [8.827, 9.901, 21.484], [3.529, 8.155, 23.445], [6.291, 1.222, 18.212], [8.824, 7.862, 15.58], [3.529, 4.659, 23.445], [2.163, 4.655, 21.97], [2.982, 8.108, 16.578], [10.332, 2.312, 18.054], [0.72, 4.652, 23.492], [3.529, 1.155, 23.444], [8.779, 4.654, 23.442], [1.05, 6.404, 21.68], [6.577, 6.704, 14.941], [8.829, 2.902, 21.483], [5.972, 8.151, 23.489], [7.623, 1.443, 19.755], [6.3, 2.902, 21.681], [5.821, 1.56, 16.366], [4.826, 9.901, 23.07], [3.026, 4.577, 16.408], [8.711, 5.165, 15.701], [5.971, 1.152, 23.492], [5.33, 6.157, 18.955], [1.05, 2.902, 21.682], [1.05, 9.904, 21.681], [7.413, 4.652, 21.966], [7.48, 6.506, 17.475], [2.162, 1.153, 21.97], [3.435, 6.478, 19.425], [2.312, 8.118, 19.905], [7.412, 8.153, 21.966], [3.046, 9.944, 19.284], [2.662, 4.613, 19.807], [2.744, 6.275, 17.6], [3.578, 9.903, 21.486], [4.826, 6.401, 23.07], [6.299, 6.402, 21.679], [3.579, 6.405, 21.485], [7.622, 4.687, 19.811], [10.008, 7.654, 18.319], [0.721, 8.152, 23.493], [7.287, 3.313, 14.257], [2.135, 1.172, 19.855], [8.881, 2.958, 19.358], [6.73, 9.836, 17.842], [2.547, 2.879, 17.434], [0.721, 1.151, 23.494], [3.439, 3.664, 14.608], [5.971, 4.651, 23.492], [2.161, 9.973, 17.464], [7.427, 7.871, 19.812], [10.011, 10.289, 16.654], [4.113, 2.513, 11.119], [7.755, 3.164, 17.676], [1.14, 7.992, 15.676], [9.843, 4.8, 18.615], [5.087, 5.397, 14.074], [3.402, 8.207, 10.416], [4.509, 0.794, 19.018], [6.124, 2.095, 14.735], [1.879, 0.742, 14.815], [4.25, 8.414, 18.352], [9.083, 2.91, 13.887], [10.101, 8.488, 16.688], [1.46, 0.043, 13.123], [4.978, 9.436, 13.59], [1.008, 4.947, 15.895], [3.11, 1.988, 14.07], [6.56, 0.959, 11.713], [1.346, 6.401, 14.684], [4.386, 8.773, 15.508]]}, "run_times": ["melt and quench of 2 cells with the learned potential PET-MAD, 64 runs (164 atoms): 3,142 to 5,667 s each on 4 vCPUs (AMD EPYC).", "r²SCAN relaxation in VASP, 128 runs (164 atoms): 1,102 to 7,473 s each on 16 vCPUs (AMD EPYC, Intel Xeon).", "HSE06 single point in VASP, 4 runs (164 atoms): 1,458 to 1,995 s each on 16 vCPUs (AMD EPYC, Intel Xeon)."]}